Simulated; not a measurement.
{"formula": "La3In5S12", "space_group": "Ia-3d", "property": "relaxed structure and formation energy", "method": {"name": "r²SCAN+rVV10", "program": "dft"}, "notes": ["A learned potential took the relaxation's first steps, and DFT finished it. No distortion of lower symmetry was looked for, except any that an order of spins or orbitals brings, so the crystal may be unstable against one.", "The hull is built from a list of measured and predicted phases of these elements, in the same method. Most of those were relaxed by a learned potential and then loosely by DFT, which in a few left the potential's cell as it was.", "A label such as In1 counts that element's sites, in the structure's order.", "The formation energy is relative to double hcp La, fcc In and orthorhombic S₈.", "The gap in r²SCAN+rVV10 is typically 20 to 30% too narrow, by our tests."], "caution": "Some of these results are doubtful; see the notes after them.", "structure": {"cell": {"a": 15.866}, "sites": [["La", "24c", 0.125, 0, 0.25], ["In", "16a", 0, 0, 0], ["In", "24d", 0.375, 0, 0.25], ["S", "96h", 0.0252, 0.0621, 0.6501]], "relaxed_in": "r²SCAN+rVV10", "before_relaxation": {"source": "a calculated one from the Alexandria database", "space_group": "Ia-3d", "cell": {"a": 16.002}, "sites": [["La", "24c", 0.125, 0, 0.25], ["In", "16a", 0, 0, 0], ["In", "24d", 0.375, 0, 0.25], ["S", "96h", 0.0239, 0.0622, 0.6507]]}}, "values": {"formation_energy_eV_per_atom": -1.438, "energy_above_hull_meV_per_atom": 6, "cohesive_energy_eV_per_atom": 4.58, "band_gap_eV": 1.99, "gap_is_direct": true, "least_direct_gap_eV": 1.99, "density_g_per_cm3": 4.58, "volume_Å3_per_atom": 24.96, "magnetic_order": "none", "dimensions_of_bonding": 3, "is_polar": false, "nearest_neighbours_Å": {"In–S": 2.45, "La–S": 3.03}, "neighbours": {"La": "8 S at 3.03 Å", "In1": "6 S at 2.61 Å [InS₆ octahedron, angles 82 to 98°]", "In2": "4 S at 2.45 Å [InS₄ tetrahedron, angles 99 to 115°]", "S": "2 In at 2.45 and 2.61 Å (123° apart) and 2 La at 3.03 Å"}, "shortest_distances_of_other_pairs_Å": {"La–In": 3.97}, "lowest_mixture_of_other_formulas": [{"formula": "In2S3", "space_group": "I4_1/amd", "share_of_atoms": 0.5, "formation_energy_eV_per_atom": -0.772, "structure_is_from": "the Materials Project"}, {"formula": "La3InS6", "space_group": "P2_12_12", "share_of_atoms": 0.5, "formation_energy_eV_per_atom": -2.116, "structure_is_from": "the Materials Project"}], "energy_above_that_mixture_meV_per_atom": 6}, "notes_on_the_results": {"notes": ["Through its 8 S, La shares edges with 4 La and 6 In, and corners with 4 In. Through its 6 S, In1 shares edges with 6 La, and corners with 6 In (In–S–In 123°). Through its 4 S, In2 shares edges with 2 La, and corners with 4 La and 4 In (In–S–In 123°).", "Learned potentials relaxed some other structures of this formula and put them higher, and DFT didn't calculate them, so one may still be lower. The nearest is in space group P2_1/m, and is estimated to lie about 20 meV per atom higher.", "The relaxed crystal is itself among the listed phases, one from Alexandria.", "No moments survive from a start with parallel spins.", "The band gap is direct, at Γ."], "on_the_method": {"known_error": "On compounds with a large volume per atom in our tests, it missed measured formation enthalpies by 0.06 eV per atom and volumes by 1.7% on average. Its competing phases and elements may have used any of our builds. Put on one zero, their energies agreed within 0.13 meV per atom in nine of ten, but about one magnetic run in fifty ended in another state."}}, "run_times": {"relaxation_and_ground_state": ["The learned potential PET-MAD, first guess at the structure, which DFT may not use (80 atoms): 15 s on 4 vCPUs (AMD EPYC).", "r²SCAN+rVV10 single point, 2 runs (80 atoms): 10 s (3×3×3 k-mesh) and 30 s (2×2×2 k-mesh, spin-polarised) on 16 vCPUs.", "r²SCAN+rVV10 relaxation (80 atoms, 2×2×2 k-mesh, 5 steps): 17 s on 16 vCPUs (AMD EPYC).", "r²SCAN+rVV10 single point with band energies, 3 runs (80 atoms, 2×2×2 k-mesh): from 10 s (bands at 2 k-points) to 32 s (bands at 16 k-points) on 16 vCPUs (AMD EPYC), summing to 74 s.", "Together these used 36 vCPU-minutes."]}}